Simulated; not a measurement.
{"formula": "CoIr2Ga3", "space_group": "P4/mmm", "property": "magnetic ground state among collinear orders", "method": {"name": "r²SCAN", "program": "dft", "known_error": "On metals of V to Ni other than oxides and halides in our tests, it told rightly whether a magnet has a net moment or is an antiferromagnet in 82 of 96, made strong magnets' net moments 14% too large on average, and gave moments to 13 of 22 that have no magnetic order. Its competing phases and elements may have used any of our builds. Put on one zero, their energies agreed within 0.13 meV per atom in nine of ten, but about one magnetic run in fifty ended in another state."}, "notes": ["The moments are spins alone, and a site's is that within a sphere whose radius is about 0.4 of its atom's shortest bond.", "The values with spin–orbit coupling rest on a further run, with no atom moved and the spins started along c. All the others leave it out.", "r²SCAN puts the magnetic metals Cr, Fe and Co too low in energy beside many of their compounds, so one that has been made can seem unstable, most of all where that element is among its competing phases.", "Plain r²SCAN's moments in the antiferromagnetic metals that we tested were about right where the measured ones are large, but 1 to 2 μB too high where those are about 2 μB or less. Plain r²SCAN also gives moments, small or large, to many metals that have no magnetic order."], "caution": "Some of these results are doubtful; see the notes after them.", "structure": {"cell": {"a": 2.966, "c": 8.985}, "sites": [["Co", "1a", 0, 0, 0], ["Ir", "2g", 0, 0, 0.3279], ["Ga", "1d", 0.5, 0.5, 0.5], ["Ga", "2h", 0.5, 0.5, 0.1511]], "relaxed_in": "r²SCAN", "starting_structure": "a calculated one from the Alexandria database"}, "values": {"magnetic_order": "antiferromagnetic", "kind_of_order_is_decided_in_this_method": false, "net_moment_μB_per_formula_unit": 0.0, "site_moments_μB": {"Co": [1.07, -1.07]}, "with_spin_orbit": {"sizes_of_spin_moments_μB": {"Co": 1.06}}, "without_it_on_the_same_k_points": {"sizes_of_spin_moments_μB": {"Co": 1.07}}, "list_of_orders": [{"order": "the ground state's order (spins opposed in none of the Co–Co pairs at 2.96 Å and all at 9.00 Å)", "energy_meV_per_magnetic_atom": -1.2}, {"order": "parallel spins", "energy_meV_per_magnetic_atom": 0}, {"order": "spins opposed in none of the Co–Co pairs at 2.96 Å and half at 9.00 Å", "energy_meV_per_magnetic_atom": 1.7}, {"order": "spins opposed in 1/4 of the Co–Co pairs at 2.96 Å and none at 9.00 Å", "energy_meV_per_magnetic_atom": 20}, {"order": "spins opposed in all of the Co–Co pairs at 2.96 Å and none at 9.00 Å (0.8 μB on Co)", "energy_meV_per_magnetic_atom": 88}]}, "ground_state": {"method": "r²SCAN", "program": "dft", "energy_above_hull_meV_per_atom": 53}, "notes_on_the_results": {"notes": ["By their coarse meshes of k-points, the list's energies can be several meV off.", "The magnetic order is undecided, since the lowest states are too close to rank with confidence. One of them has a net moment of 0.8 μB per formula unit, and the values are for another. Spins are parallel out to 8.90 Å, and opposed in all of the Co–Co pairs at 8.99 Å and in none at 9.38 Å. The spins form alternating (001) layers, 9.0 Å apart.", "This is the lowest state found from ten collinear starts. The list's distances and energies, per Co, are from rougher runs with fewer k-points, on the structure relaxed from parallel spins. With the two compared states relaxed and with the full k-points, this state lies 3.1 meV per Co below parallel spins. The list leaves out further states, from +21 up."]}}